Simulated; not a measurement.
{"formula": "MnAu4", "space_group": "Immm", "property": "optical response and colour of a metal", "method": {"name": "r²SCAN", "program": "dft", "known_error": "In our tests on 21 metals, its reflectance near 633 nm missed the measured one by 4 percentage points in the median, but by 19 to 28 in copper, TiN and AuAl₂, and in an earlier test by 38 in VN."}, "notes": ["The spectrum is that of independent particles, without local fields or spin–orbit coupling. The free electrons' damping isn't calculated, but taken as 0.1 eV. The transitions between bands are smeared by 0.1 eV, and their lifetimes, which would smooth peaks and dips, are left out.", "A reflectance is a flat surface's at normal incidence, and the colour is that of its mirror reflection in daylight. They and ε are means over polarisations. The film is free-standing and has that mean ε, and the sunlight is AM1.5G. The sphere is far smaller than the wavelength, and a value for a range is a mean over photon energy.", "r²SCAN puts the filled d bands of Au too high, so any transitions from them begin too low, in a true metal by some tenths of an eV. These are the figures of the magnetic order that is given, and can change much with that order. The plasma energy and colour can be far off if the moments are false.", "The lowest plasmon is taken as the first energy at which ε₁ rises through zero with an ε₂ under 2, or under 5 if that zero is sharp.", "The remaining notes are on the crystal's structure and ground state.", "r²SCAN can give a metal moments that are too large, or that the real one lacks, and can choose the wrong order."], "caution": "The crystal's structure or ground state is in some doubt; see the notes after the results.", "structure": {"cell": {"a": 3.408, "b": 3.489, "c": 14.465}, "sites": [["Mn", "2a", 0, 0, 0], ["Au", "4i", 0, 0, 0.1983], ["Au", "4i", 0, 0, 0.4044]], "relaxed_in": "r²SCAN", "starting_structure": "a calculated one from the Alexandria database"}, "values": {"unscreened_plasma_energy_of_free_electrons_eV": 6.94, "least_unscreened_plasma_energy_over_polarisations_eV": 6.71, "polarisation_of_plasmon_and_onset": "none, as they are those of the mean ε", "lowest_plasmon_eV": null, "interband_onset_eV": null, "reflectance_percent": {"450 nm": 51, "550 nm": 50, "633 nm": 54, "650 nm": 56}, "permittivity_at_633_nm": {"ε1": -3.8, "ε2": 14}, "interband_ε2": {"0.5 eV": 47, "0.75 eV": 21, "1 eV": 18, "1.25 eV": 15, "1.5 eV": 11, "2 eV": 14, "3 eV": 12, "5 eV": 5.3}, "plasmonic_quality_−ε1/ε2_at_633_nm": 0.27, "colour_CIELAB": {"L*": 77, "a*": 4, "b*": 1, "C*": 4}, "sunlight_absorbed_by_an_opaque_piece_percent": 33, "daylight_through_a_10_nm_film_percent": 33, "width_of_hyperbolic_range_eV": 0.0, "absorption_of_a_small_sphere_in_water_um2_per_um3": {"400 to 700 nm": 20, "700 to 1350 nm": 5.4}, "mean_interband_ε2_from_800_to_2500_nm": 20}, "ground_state": {"method": "r²SCAN", "program": "dft", "energy_above_hull_meV_per_atom": 16, "magnetic_order": "ferromagnetic"}, "notes_on_the_results": {"notes": ["The free electrons' plasma energy is 6.94 eV (7.1 along a, 7.0 along b and 6.7 along c). The mean ε₁ first rises through zero at 6.51 eV, but with an ε₂ of 4.2 that is too damped to count as a plasmon. With such a loss a zero counts only if its width is under a fifth of its energy, and this one's width is 6.11 eV. The mean ε has no plasmon up to 24 eV.", "Up to 8 eV, the mean ε₂ of the transitions between bands has a local peak of 14 at 2.0 eV. It is already over 1 at 0.3 eV, the lowest energy that is looked at, so no onset is given.", "At 633 nm, depending on the polarisation, it reflects 53% along a, 52% along b and 58% along c, a contrast of 6 points.", "The absorption of a small sphere of it in water has no strong, clear peak between 0.5 and 5 eV, but rises to 80 μm² per μm³ by 5 eV. The sphere's plasmon needs ε₁ near −3.5 and a small ε₂.", "From 7.36 eV to 7.95 eV, ε₁ is negative for one polarisation and positive for another, and that is the widest of several such stretches. But to count as hyperbolic it has to be larger in size than ε₂ in both, and no such range is 0.05 eV wide. Within that stretch it comes nearest at 7.76 eV, where ε is −0.22 + 3.8i along a, −0.21 + 3.8i along b and 0.26 + 4.4i along c.", "The remaining notes are on the crystal's structure and ground state.", "The crystal's structure is within 0.1 Å of space group I4/mmm.", "The crystal lies 16 meV per atom above another structure of this formula, one from the Materials Project in space group I4/m."]}, "run_times": {"this_property": ["r²SCAN single point with independent-particle optics (5 atoms, 1,024 k-points, 512-point k-mesh for the optics, 82 bands, k·p interpolation between the k-points, spin-polarised): 3.1 min on 4 vCPUs (AMD EPYC)."]}}